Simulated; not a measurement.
{"formula": "NaHgMnCl5", "space_group": "C2/c", "property": "refractive index and optical absorption", "method": {"name": "r²SCAN+U+rVV10 by independent particles, moved to HSE06's gap, without excitons, local fields, phonons or spin–orbit coupling", "program": "dft", "known_error": "We have no test on magnets, and in our tests on 54 other crystals with direct gaps over 1.2 eV, it missed the refractive index measured below the gap by 3% on average."}, "notes": ["In a magnet one shift for all transitions is crude, and those within an ion's own shell, which colour many such crystals, are missing. If p, d or f levels of Hg form a band edge, spin–orbit coupling mixes them, which can brighten a weak or forbidden transition, though not one that parity forbids, and can shrink the spread between polarisations.", "The onsets share the error of HSE06's gap. We have no test on such magnets, and in our tests on 44 magnetic insulators of 3d metals HSE06 missed the measured gap by 0.7 eV on average.", "The remaining notes are on the crystal's structure and ground state.", "In our tests on five chlorides and bromides, the gap in r²SCAN with a U was up to 1.5 eV too narrow.", "r²SCAN+U+rVV10 can choose the wrong magnetic order, or give one to a crystal that really has none."], "values": {"refractive_index_at_long_wavelengths": 1.82, "electronic_permittivity": 3.32, "refractive_index_at_589_nm": 1.87, "refractive_index_at_589_nm_by_polarisation": {"perpendicular to the bc plane": 1.85, "along b": 1.87, "along c": 1.9}, "birefringence_at_long_wavelengths": 0.041, "birefringence_at_589_nm": 0.048, "abbe_number": 21, "onset_of_direct_absorption_at_1_per_μm_eV": 3.52, "onset_above_band_gap_eV": 0.3, "onset_of_direct_absorption_at_10_per_μm_eV": 4.09, "direct_absorption_at_589_nm_per_μm": 0, "efficiency_of_an_ideal_solar_cell_0.5_μm_thick_by_direct_absorption_percent": 1.2}, "structure": {"cell": {"a": 8.479, "b": 11.522, "c": 9.094, "beta": 111.54}, "sites": [["Na", "4e", 0, 0.3613, 0.25], ["Hg", "4a", 0, 0, 0], ["Mn", "4e", 0, 0.6856, 0.25], ["Cl", "4e", 0, 0.1024, 0.25], ["Cl", "8f", 0.1558, 0.1972, 0.64], ["Cl", "8f", 0.1679, 0.4389, 0.9542]], "relaxed_in": "r²SCAN+U+rVV10 (U = 1.7 eV on Mn)", "starting_structure": "a calculated one from the Alexandria database"}, "ground_state": {"method": "r²SCAN+U+rVV10", "program": "dft", "energy_above_hull_meV_per_atom": 80, "magnetic_order": "antiferromagnetic"}, "notes_on_the_results": {"notes": ["Every transition is moved up by 0.80 eV, which makes the least direct gap 3.22 eV, as in HSE06. That is also its band gap.", "The transition across r²SCAN+U+rVV10's least direct gap is forbidden or nearly so: its Kane energy 2|p|²/m is under 0.01 eV. The first transition at that point whose mean Kane energy is 1 eV or more lies 0.31 eV higher.", "Direct absorption that is under 1 per μm, but can still matter in a thick piece, begins at the least direct gap of 3.22 eV.", "Some polarisation reaches 1 per μm at 3.48 eV, and at 3.65 eV all of them do, a spread of 0.17 eV. The first polarisation lies at 44° from c and the last along b, 90° apart.", "Up to 10 eV, the mean ε₂, smoothed by 0.1 eV, has a peak of 2.2 at 6.3 eV."]}, "run_times": {"this_property": ["HSE06 single point with band energies (32 atoms, 12 k-points, bands at 6 k-points, spin-polarised): 44 s on 32 vCPUs (AMD EPYC).", "r²SCAN+U+rVV10 single point with independent-particle optics (32 atoms, 48 k-points, 24-point k-mesh for the optics, 327 bands, k·p interpolation between the k-points, spin-polarised): 1.8 min on 16 vCPUs (AMD EPYC).", "r²SCAN+U+rVV10 single point with independent-particle optics (32 atoms, 48 k-points, 1 k-point for the optics, 76 empty bands, spin-polarised): 46 s on 16 vCPUs (AMD EPYC).", "Together these used 65 vCPU-minutes."]}}